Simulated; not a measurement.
{"formula": "Ag13Au3", "space_group": "Amm2", "property": "relaxed structure and formation energy", "method": {"name": "r²SCAN", "program": "dft", "known_error": "On alloys and other crystals with few anions or none in our tests, it missed measured formation enthalpies by 0.05 eV per atom and volumes by 1.5% on average. Its competing phases and elements may have used any of our builds. Put on one zero, their energies agreed within 0.13 meV per atom in nine of ten, but about one magnetic run in fifty ended in another state."}, "notes": ["A learned potential took the relaxation's first steps, and DFT finished it. No distortion of lower symmetry was looked for, except any that an order of spins or orbitals brings, so the crystal may be unstable against one.", "The values with spin–orbit coupling rest on a further run, with no atom moved. All the others leave it out.", "The hull is built from a list of measured and predicted phases of these elements, in the same method. Most of those were relaxed by a learned potential and then loosely by DFT, which in a few left the potential's cell as it was.", "In our tests the cohesive energies of 22 transition metals missed by 0.4 eV per atom on average, and a compound carries its elements' errors in proportion.", "The states at the Fermi level are averaged over about 0.1 eV.", "A label such as Ag1 counts that element's sites, in the structure's order.", "The formation energy is relative to fcc Ag and fcc Au.", "Our list of phases has no other structure of this formula, so none was compared."], "values": {"formation_energy_eV_per_atom": -0.04, "energy_above_hull_meV_per_atom": 6, "cohesive_energy_eV_per_atom": 3.01, "band_gap_eV": 0.0, "states_at_fermi_level_per_eV_per_atom": 0.24, "unenhanced_sommerfeld_coefficient_mJ_per_K2_per_mol_of_atoms": 0.56, "density_g_per_cm3": 11.94, "volume_Å3_per_atom": 17.32, "magnetic_order": "none", "formation_energy_with_spin_orbit_eV_per_atom": -0.038, "band_gap_with_spin_orbit_eV": 0.0, "states_at_fermi_level_with_spin_orbit_per_eV_per_atom": 0.24, "dimensions_of_bonding": 3, "is_polar": true, "nearest_neighbours_Å": {"Ag–Au": 2.89, "Ag–Ag": 2.9}, "neighbours": {"Ag1, Ag2, Ag3 and Ag5": "10 Ag at 2.90 to 2.91 Å and 2 Au at 2.90 to 2.91 Å [cuboctahedron]", "Ag4": "11 Ag (7 at 2.90 and 4 at 2.91 Å) and 1 Au at 2.90 Å [cuboctahedron]", "Ag6": "4 Au (1 at 2.89 and 3 at 2.91 Å) and 8 Ag (4 at 2.90 and 4 at 2.91 Å) [cuboctahedron]", "Ag7": "3 Au (2 at 2.90 and 1 at 2.91 Å) and 9 Ag (5 at 2.90 and 4 at 2.91 Å) [cuboctahedron]", "Au1": "10 Ag (2 at 2.89, 2 at 2.90 and 6 at 2.91 Å) and 2 Au at 2.92 Å [cuboctahedron]", "Au2": "11 Ag (7 at 2.90 and 4 at 2.91 Å) and 1 Au at 2.92 Å [cuboctahedron]"}, "lowest_mixture_of_other_formulas": [{"formula": "Ag3Au", "space_group": "Pm-3m", "share_of_atoms": 0.55, "formation_energy_eV_per_atom": -0.059, "structure_is_from": "the Materials Project"}, {"formula": "Ag8Au", "space_group": "I4/mmm", "share_of_atoms": 0.45, "formation_energy_eV_per_atom": -0.03, "structure_is_from": "Alexandria"}], "energy_above_that_mixture_meV_per_atom": 6}, "structure": {"cell": {"a": 8.233, "b": 8.203, "c": 8.208}, "sites": [["Ag", "2a", 0, 0, 0.0004], ["Ag", "2a", 0, 0, 0.5001], ["Ag", "2b", 0.5, 0, 0], ["Ag", "4c", 0.2498, 0, 0.2501], ["Ag", "4d", 0, 0.2496, 0.2502], ["Ag", "4e", 0.5, 0.2497, 0.2497], ["Ag", "8f", 0.2498, 0.2498, 0.0003], ["Au", "2b", 0.5, 0, 0.4987], ["Au", "4c", 0.2495, 0, 0.7507]], "relaxed_in": "r²SCAN", "before_relaxation": {"source": "a calculated one from the Alexandria database", "space_group": "Amm2", "cell": {"a": 8.128, "b": 8.408, "c": 8.404}, "sites": [["Ag", "2a", 0, 0, 0.0004], ["Ag", "2a", 0, 0, 0.5], ["Ag", "2b", 0.5, 0, 0.0003], ["Ag", "4c", 0.2497, 0, 0.2501], ["Ag", "4d", 0, 0.2496, 0.2502], ["Ag", "4e", 0.5, 0.2494, 0.2499], ["Ag", "8f", 0.25, 0.2498, 0.0002], ["Au", "2b", 0.5, 0, 0.4988], ["Au", "4c", 0.2499, 0, 0.7506]]}}, "notes_on_the_results": {"notes": ["The relaxed crystal is itself among the listed phases, one from Alexandria.", "No lower state came from starting with parallel spins.", "Its electrons could fill whole bands, but these overlap the next by at least 1.61 eV."]}, "run_times": {"relaxation_and_ground_state": ["The learned potential PET-MAD, first guess at the structure, which DFT may not use (16 atoms): 16 s on 4 vCPUs (AMD EPYC).", "r²SCAN single point, 5 runs (16 atoms): from 17 s (108 k-points, light settings) to 62 s (360 k-points) on 4 vCPUs (AMD EPYC), summing to 2.8 min.", "r²SCAN relaxation (16 atoms, 150 k-points, 5 steps): 53 s on 4 vCPUs (Intel Xeon 6975P-C).", "r²SCAN single point with band energies (16 atoms, 150 k-points, bands at 145 k-points): 5.2 min on 4 vCPUs (AMD EPYC 7R32).", "r²SCAN single point with density of states (16 atoms, 64 k-points, 512-point k-mesh for the density of states): 48 s on 4 vCPUs (Intel Xeon 6975P-C).", "r²SCAN+SOC single point with density of states (16 atoms, 64 k-points, 512-point k-mesh for the density of states): 6 s on one H100 GPU.", "Together these used 40 vCPU-minutes and 6 s of an H100."]}}